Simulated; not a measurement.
{"property": "binding of a point defect to a dislocation", "host": "AlN", "host_structure": "wurtzite", "dislocation": "threading edge (a-type) dislocation", "burgers_vector": "1/3⟨11-20⟩, 3.11 Å long", "line": "[0001]", "glide_plane": "{1-100}", "form": "4 ring (rings as seen along the line)", "defect": "interstitial H", "series": ["Interstitials at the threading edge (a-type) dislocation (4 ring) in AlN, by defect", "Interstitial H at the dislocations of AlN, by dislocation"], "definition": "The defect's energy in the perfect crystal less that at its best place found at the core, each over the same cell without it, so that a positive value means attraction. The defect is defined by the atoms added and removed, and may take any shape. The main value has the Fermi level at the middle of each method's own gap, and on each side the charge that HSE06 makes stable there, among those found. The cores' own bands keep their filling.", "cell": "A periodic cell of 680 atoms, 10.0 Å long along the line, has two straight dislocations of opposite sign. Each lies 18 Å from the nearest other, and the cell was strained to cancel its mean stress, except along the line. One dislocation takes the defect.", "method": "Plane-wave PAW DFT in our DFT code, at 0 K, with no vibrations or spin–orbit coupling. Every run has a cutoff of 330 eV (the middle of its fade, and below the program's default for many elements) and Gaussian smearing of 0.01 eV. r²SCAN relaxed the structures, at its own lattice. The values in HSE06 and a dielectric-dependent r²SCAN hybrid (23.6% exact exchange, which is 1/ε∞ in r²SCAN) are single points on those. Each supercell's energy follows our DFT code's search for lower electronic states, magnetic ones included. The reference is a perfect supercell of 672 atoms with the same length along the line. Forces are under 0.02 eV/Å, at the k-point (¼, ¼, ¼). Charged cells have Kumagai and Oba's correction, with r²SCAN's static permittivity (a mean of 8.2), and the two cells are aligned by the potential at the atoms farthest from the cores. A charge counts only where our own test finds its carriers bound to the defect, and not spread through the cell or along a core. A carrier that only a hybrid's own relaxation would trap is missed.", "search": "At the core the learned potential PET-MAD made 96 relaxations, from unlike hollows and other places and from random leaps. At each charge of the main search another learned potential relaxed 76 starts. DFT relaxed 20 structures: the lowest of those, and at other charges its own lowest. The perfect crystal was searched likewise, with 11 in DFT.", "known_errors": "This kind of calculation missed its small check against measurements. In Si, r²SCAN binds neutral O 44% and neutral B 90% more strongly than measured, and neutral Au 53% more weakly, though measurements average over sites. A weaker check of sites, mostly against images of nitride alloys, passed with 9 of 10: in eight cases in GaN, AlN and diamond (four from one experiment) r²SCAN puts the solute on the observed side of the core, as its size alone would, and in GaN it picks the dislocation that gathers more Al, but not the one that gathers more Mg. Binding energies in other hosts, and the charge levels, are unchecked. In 15 repeats, a cell with 1.8 times the atoms changed r²SCAN's binding by 0.025 eV (3%) on average, and by up to 0.08 eV (20%) for a charged dopant in GaAs. In 5, a longer line changed it by 0.016 eV (1%) on average. In 29 random cases, two searches from different seeds, one twice as wide and neither with exchanges of atoms, gave main values within 0.05 eV in 25. For a vacancy and an interstitial in SiC they differed by 0.6 and 0.7 eV (19 and 66%). In 6 cases the energy at some charge differed by over 0.1 eV, so the other charges and the levels are less sure. On 67 bindings in 14 semiconductors, r²SCAN in VASP differed by 0.024 eV (2%) on average, and at most by 0.18 eV (43%), for Cu in InP. That leaves out five in which VASP ended in another spin state, and those in which it gave no value. In 58 tests of r²SCAN, PBEsol and RPBE on small cells, these settings gave forces within 0.5% of those at 600 eV with the default cores.", "doubts": ["Some of these results are doubtful; see the notes after them."], "charge": {"at_the_core": 1, "in_the_perfect_crystal": 1}, "binding_energy_eV": {"r²SCAN": 2.21, "HSE06": 2.22, "dielectric-dependent r²SCAN hybrid": 2.24}, "agreement": "All find attraction. They span 0.03 eV, or 1% of their mean size.", "by_charge": {"+3": {"r²SCAN at the core": "leaves holes in a band", "r²SCAN in the perfect crystal": "leaves holes in a band"}, "+2": {"r²SCAN at the core": "leaves holes in a band", "r²SCAN in the perfect crystal": "not calculated"}, "+1": {"r²SCAN at the core": "1 N at 1.03 Å, 0.0 μB", "r²SCAN in the perfect crystal": "1 N at 1.01 Å, 0.0 μB", "binding_eV": {"r²SCAN": 2.21, "HSE06": 2.22}}, "0": {"r²SCAN at the core": "1 N at 1.03 Å, 1.0 μB", "r²SCAN in the perfect crystal": "3 Al + 6 N at 1.94–2.30 Å, 1.0 μB", "binding_eV": {"r²SCAN": 3.23}}, "−1": {"r²SCAN at the core": "2 Al at 1.62–1.65 Å, 0.0 μB", "r²SCAN in the perfect crystal": "3 Al at 1.74–1.75 Å, 0.0 μB", "binding_eV": {"r²SCAN": 2.83, "HSE06": 2.78}}, "−2": {"r²SCAN at the core": "2 Al at 1.62–1.65 Å, 1.0 μB, but not stable while the clean core is neutral, so the core itself may hold these carriers", "r²SCAN in the perfect crystal": "not calculated"}, "−3": {"r²SCAN at the core": "2 Al at 1.63–1.65 Å, 0.0 μB, but not stable while the clean core is neutral, so the core itself may hold these carriers", "r²SCAN in the perfect crystal": "not calculated"}}, "charge_levels": {"about": "Transitions between the charges that count, in eV above the perfect crystal's valence edge, so with no shallow, hydrogen-like ones. HSE06 has only the charges that r²SCAN makes stable, or nearly so, in or near its gap, at the core or in the crystal. The core's are given only within the window in which the clean core stays neutral, as judged by the clean array's bands and by opening a bond to trap two carriers, with like trials of one. Here it's narrowed by a deeper trap, which separate runs found by relaxing a guest's charged form without the guest.", "r²SCAN": {"crystal's_gap": 4.91, "in_the_perfect_crystal": {"+1/−1": 2.61}, "window": [0.56, 3.09], "at_the_core": {"+1/−1": 2.3}, "binding_eV_with_the_Fermi_level_at_the_window's_ends": [2.21, 2.83]}, "HSE06": {"crystal's_gap": 5.59, "in_the_perfect_crystal": {"+1/−1": 3.23}, "window": [0.63, 3.72], "at_the_core": {"+1/−1": 2.95}, "binding_eV_with_the_Fermi_level_at_the_window's_ends": [2.22, 2.78]}}, "by_place": {"about": "r²SCAN's binding at each unlike place that it relaxed, with the charge +1 there and in the perfect crystal.", "columns": ["x from the core's middle (Å)", "y", "the clean site's volume (% over the crystal's)", "nearest atoms", "binding (eV)"], "rows": [[-1.6, 0.8, 7.1, "1 N at 1.03 Å", 2.21], [1.5, -0.5, 2.5, "1 N at 1.03 Å", 1.97], [-1.5, -0.3, 2.7, "1 N at 1.04 Å", 1.92], [0.0, 0.7, 7.8, "1 N at 1.02 Å", 1.11], [-1.6, 1.1, 7.1, "1 N at 1.01 Å", 1.09]]}, "structures_in_r²SCAN": {"about": "Of the main states. Atoms are given in Å from the guest, with z along the line, and at the core y normal to {1-100}. The crystal's nearest neighbours are 1.89 Å apart. An interstitial's clean site is the six nearest atoms of the clean cell. A Löwdin charge depends on its basis, and suits only a comparison of the two places.", "clean_core": {"period_ang": 4.98, "in_4.98_ang_of_line": {"rings_of_3_4_5_or_7_atoms": {"4": 2}, "atoms_without_their_four_usual_neighbours": {"Al bonded to 5 N": 1, "N bonded to 5 Al": 1}}, "shortest_and_longest_bonds_ang": {"Al–N": [1.82, 2.23]}, "least_and_greatest_bond_angle_deg": [71, 149]}, "at_the_core": {"ang_from_the_core's_middle": 1.8, "side": "away from the extra half-plane (stretched)", "clean_site's_Voronoi_volume_percent_over_the_crystal's": 7.1, "electron's_potential_energy_at_the_clean_site_over_the_far_atoms'_eV": -0.39, "nearest_atoms": "1 N at 1.03 Å", "host_atoms_that_moved_over_0.3_bonds": 3, "Lowdin_charge_e": 0.29, "moment_added_to_the_cell_muB": 0.0, "charge_correction_eV": 0.06, "atoms": ["H 0.00 0.00 0.00", "N -0.62 0.79 -0.23", "N 0.51 -1.91 -0.16", "Al -2.26 -0.02 0.42", "Al -0.70 0.90 -2.09", "Al 2.28 -0.77 0.44", "Al -0.21 2.55 0.42", "Al 0.55 -2.06 -2.05", "Al -1.04 -2.80 0.43", "N -2.47 -1.78 -0.17", "N -2.16 0.00 2.32", "N 2.11 -0.67 2.33", "Al -0.71 0.92 3.06"]}, "in_the_perfect_crystal": {"nearest_atoms": "1 N at 1.01 Å", "host_atoms_that_moved_over_0.3_bonds": 1, "Lowdin_charge_e": 0.25, "moment_added_to_the_cell_muB": 0.0, "charge_correction_eV": 0.06, "atoms": ["H 0.00 0.00 0.00", "N 0.00 0.01 1.01", "Al 0.00 0.01 -1.98", "Al 0.00 -1.85 1.42", "Al -1.60 0.93 1.42", "Al 1.61 0.93 1.42", "N 0.00 -1.82 -1.80", "N -1.58 0.92 -1.80", "N 1.59 0.92 -1.80", "N -1.54 -2.68 0.76", "N -3.09 0.01 0.76", "N 1.55 -2.68 0.76", "N -1.55 2.68 0.76", "N 3.10 0.01 0.76", "N 1.56 2.68 0.76", "Al -1.55 -2.69 -1.15", "Al -3.11 0.00 -1.15", "Al 1.56 -2.69 -1.15", "Al -1.55 2.70 -1.15", "Al 3.11 0.01 -1.15", "Al 1.56 2.70 -1.15"]}}, "notes_on_the_results": {"doubts": ["With the guest taken out again, the dislocation relaxed up to 0.23 eV below the clean cell in r²SCAN. In every method such a fall is taken off the binding of each state whose core has changed in that way, which for the main one is 0.23 eV in r²SCAN, 0.29 eV in HSE06 and 0.58 eV in the dielectric-dependent r²SCAN hybrid. A state that is only about halfway there is unsure by the whole fall, and a level includes any difference between its two charges' falls.", "Atoms over two bonds from the defect moved by up to 0.5 Å, so the core has shifted or been rebuilt, and the value holds for one defect in each 10 Å of line."]}, "run_times": ["r²SCAN relaxation of the host alone in the dipole's cell, with a search for lower electronic states, in our DFT code (680 atoms): 462 s on 16 vCPUs (AMD EPYC).", "a search of a defect's sites and shapes, with the learned potential PET-MAD, 2 runs (672 to 680 atoms): 570 to 583 s each on 16 vCPUs (AMD EPYC, Intel Xeon).", "r²SCAN relaxation of the defect in the dipole's cell, with a search for lower electronic states, in our DFT code, 20 runs (681 atoms): 24 to 165 s each on one H100.", "relaxations with a learned potential, and not DFT, 12 runs (673 to 681 atoms): 10 to 67 s each on one shared H100.", "r²SCAN relaxation of the host after the guest has left, in the dipole's cell, with a search for lower electronic states, in our DFT code, 6 runs (680 atoms): 23 to 31 s each on one H100.", "HSE06 single point of the defect in the dipole's cell, with a search for lower electronic states, in our DFT code, 5 runs (681 atoms): 39 to 42 s each on one H100.", "HSE06 single point of the host alone in the dipole's cell, with a search for lower electronic states, in our DFT code (680 atoms): 38 s on one H200.", "HSE06 single point of the host after the guest has left, in the dipole's cell, with a search for lower electronic states, in our DFT code (680 atoms): 39 s on one H100.", "r²SCAN relaxation of carriers that the clean core traps, in the dipole's cell, with a search for lower electronic states, in our DFT code, 4 runs (680 atoms): 784 to 5,592 s each on 16 vCPUs (AMD EPYC, Intel Xeon).", "r²SCAN relaxation of the host after the guest has left, in the dipole's cell, with a search for lower electronic states, in our DFT code (680 atoms): 2,333 s on 16 vCPUs (Intel Xeon).", "HSE06 single point of carriers that the clean core traps, in the dipole's cell, with a search for lower electronic states, in our DFT code (680 atoms): 1,411 s on 32 vCPUs (Intel Xeon).", "HSE06 single point of the host after the guest has left, in the dipole's cell, with a search for lower electronic states, in our DFT code (680 atoms): 1,830 s on 32 vCPUs (Intel Xeon).", "dielectric-dependent r²SCAN hybrid single point of the defect in the dipole's cell, with a search for lower electronic states, in our DFT code (681 atoms): 58 s on one H100.", "dielectric-dependent r²SCAN hybrid single point of the host alone in the dipole's cell, with a search for lower electronic states, in our DFT code (680 atoms): 60 s on one H200.", "dielectric-dependent r²SCAN hybrid single point of the host after the guest has left, in the dipole's cell, with a search for lower electronic states, in our DFT code (680 atoms): 54 s on one H100.", "r²SCAN relaxation of the host alone in the perfect supercell, with a search for lower electronic states, in our DFT code (672 atoms): 371 s on 16 vCPUs (AMD EPYC).", "r²SCAN relaxation of the defect in the perfect supercell, with a search for lower electronic states, in our DFT code, 11 runs (673 atoms): 22 to 55 s each on one H100.", "HSE06 single point of the defect in the perfect supercell, with a search for lower electronic states, in our DFT code, 2 runs (673 atoms): 40 s each on one H100.", "HSE06 single point of the host alone in the perfect supercell, with a search for lower electronic states, in our DFT code (672 atoms): 45 s on one H200.", "dielectric-dependent r²SCAN hybrid single point of the defect in the perfect supercell, with a search for lower electronic states, in our DFT code (673 atoms): 53 s on one H100.", "dielectric-dependent r²SCAN hybrid single point of the host alone in the perfect supercell, with a search for lower electronic states, in our DFT code (672 atoms): 54 s on one H200."]}